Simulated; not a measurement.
{"formula": "La10OSe14", "space_group": "I4_1/acd", "property": "relaxed structure and ground state", "method": {"name": "vdW-DF-cx", "program": "VASP 6.6.1", "in_general": "The crystal is relaxed with density functional theory in VASP, a plane-wave PAW code, using vdW-DF-cx, a nonlocal van der Waals functional, with spin. DFT starts from a learned potential's guess (PET-MAD or PET-OMat) where that lies near the starting structure, and from the starting structure too where the guess goes far. A few collinear magnetic orders are tried wherever a moment survives, and the relaxation keeps the starting symmetry unless such an order lowers it. All this is at 0 K, for perfectly ordered crystals, without zero-point energy, spin–orbit coupling or a Hubbard U. VASP gives the energies, forces and stresses, and our own optimiser moves the atoms and the cell, with the stress corrected for the finite cutoff."}, "structure": {"origin_choice": 2, "cell": {"a": 15.806, "c": 20.859}, "sites": [["La", "16f", 0.1328, 0.3828, 0.125], ["La", "32g", 0.004, 0.3795, 0.3102], ["La", "32g", 0.1309, 0.0265, 0.0474], ["O", "8a", 0, 0.25, 0.375], ["Se", "16e", 0.357, 0, 0.25], ["Se", "32g", 0.0211, 0.119, 0.5006], ["Se", "32g", 0.0394, 0.0715, 0.1719], ["Se", "32g", 0.1586, 0.0696, 0.9078]], "relaxed_in": "vdW-DF-cx", "starting_structure": "a measured one from the Crystallography Open Database", "before_relaxation": {"space_group": "I4_1/acd", "origin_choice": 2, "cell": {"a": 15.92, "c": 21.065}, "sites": [["La", "16f", 0.1333, 0.3833, 0.125], ["La", "32g", 0.0043, 0.3796, 0.3096], ["La", "32g", 0.13, 0.0269, 0.0472], ["O", "8a", 0, 0.25, 0.375], ["Se", "16e", 0.3552, 0, 0.25], ["Se", "32g", 0.0219, 0.1187, 0.5012], ["Se", "32g", 0.0391, 0.071, 0.1717], ["Se", "32g", 0.1578, 0.0705, 0.9073]]}}, "values": {"volume_Å3_per_atom": 26.06, "density_g_per_cm3": 6.4, "formation_energy_eV_per_atom": -2.202, "band_gap_eV": 1.48, "least_direct_gap_eV": 1.51, "magnetic_order": "none"}, "measured": ["The calculation began from the structure of COD 1508488 (Weber et al., Crystals, 2012, doi:10.3390/cryst2031136)."], "notes_on_the_results": {"notes": ["Relaxed La₁₀OSe₁₄: space group I4_1/acd, 100 atoms in the primitive cell, 26.06 Å³ per atom, 6.40 g/cm³", "Neighbours: La1 has 8 Se at 2.98 to 3.20 Å. La2 has 1 O at 2.45 Å and 7 Se at 2.93 to 3.44 Å [1 more Se at 3.99 Å]. La3 has 8 Se (7 at 2.98 to 3.07 and 1 at 3.52 Å) and 1 La at 3.84 Å. O has 4 La at 2.45 Å. Se1 has 6 La (2 at 3.00, 2 at 3.17 and 2 at 3.20 Å). Se2 has 5 La at 2.93 to 3.44 Å. Se3 has 5 La at 2.98 to 3.13 Å. Se4 has 6 La at 3.02 to 3.52 Å.", "Formation energy: −2.202 eV per atom, from double hcp La (space group P6_3/mmc), O₂ molecules and trigonal Se (space group P3_121).", "Magnetism: no moments survive from a start with parallel spins.", "Band gap (vdW-DF-cx): 1.48 eV, indirect, from Γ to a point near k = (0, 0, 0.33). At their nearest, the two edges' k-points lie 0.10 Å⁻¹ apart. The least direct gap is 1.51 eV, at Γ. Here k is in the reciprocal axes of the conventional cell."]}, "run_times": {"this_calculation": ["The learned potential PET-MAD, first guess at the structure, which DFT may not use (100 atoms): 20 s on 4 vCPUs (AMD EPYC).", "VASP, vdW-DF-cx single point, 2 runs (100 atoms): 79 min (4 k-points, spin-polarised, light settings) and 2.8 h (2×2×2 k-mesh) on 32 vCPUs (AMD EPYC).", "The learned potential PET-OMat, finite-difference Hessian to precondition DFT's relaxation (100 atoms): 20 s on 4 vCPUs (AMD EPYC).", "VASP, vdW-DF-cx relaxation (100 atoms, 4 k-points, 4 steps): 8.4 h on 32 vCPUs (AMD EPYC).", "VASP, vdW-DF-cx single point with band energies, unfinished (100 atoms, 4 k-points): 3.4 h on 32 vCPUs (AMD EPYC).", "VASP, vdW-DF-cx single point with band energies (100 atoms, 2×2×2 k-mesh, bands at 39 k-points): 6.9 h on 32 vCPUs (AMD EPYC).", "Together these used 727 vCPU-hours."]}}